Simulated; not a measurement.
{"series": "Ions by the loss of X from B(NiPr2)X2, in the gas", "what_changes": "the ligand X", "about": "These values are gathered from the members' own records, and the series may have further members that aren't given here. A pair of members is compared in the methods that have both. The methods disagree on it if two put it in opposite orders, each by more than any stated margin, and it's otherwise too close to tell if one is within that margin. Signs are counted likewise. A percentage is null where the mean size is within the margin. Agreement between methods doesn't show that they're right.", "quantities": [{"quantity": "the threshold at 0 K of dissociative attachment, with the electron on what is lost, in eV", "methods_and_checks": ["A threshold is the least energy that an electron has to bring for the parts at rest, with no barrier or resonance calculated, and a negative one means that the step gives out energy. Single points in PySCF, in a triple-zeta basis with diffuse functions (quadruple zeta for CCSD(T)), on ωB97X-D3(BJ) structures, with a shared spin–orbit shift and, unless the value is vertical, zero-point energy. A member may never have been made. Each ion has the lowest form that any start reached. Other isomers weren't searched for, and may lie lower. Thresholds of attachment aren't checked against measurements."], "members": [{"member": "e⁻ + BH2(NiPr2) → BH(NiPr2) + H⁻ (X = H)", "ωB97M-V": 3.79, "PBE0-D3(BJ)": 3.73, "r²SCAN-D4": 3.59, "B2GP-PLYP-D3(BJ)": 3.92, "CCSD(T)": 3.78}, {"member": "e⁻ + BMe2(NiPr2) → BMe(NiPr2) + CH3⁻ (X = Me)", "ωB97M-V": 4.26, "PBE0-D3(BJ)": 4.15, "r²SCAN-D4": 3.97, "B2GP-PLYP-D3(BJ)": 4.17}, {"member": "e⁻ + BCl2(NiPr2) → BCl(NiPr2) + Cl⁻ (X = Cl)", "ωB97M-V": 1.57, "PBE0-D3(BJ)": 1.44, "r²SCAN-D4": 1.31, "B2GP-PLYP-D3(BJ)": 1.48}], "agreement": {"margin": 0.05, "all methods": {"on_each_member's_sign": {"agree": 3, "disagree": 0}, "on_each_pair's_order": {"agree": 3, "disagree": 0}}, "PBE0-D3(BJ) against ωB97M-V": {"on_each_member's_sign": {"agree": 3, "disagree": 0}, "on_each_pair's_order": {"agree": 3, "disagree": 0}, "mean_difference": -0.1, "mean_absolute_difference_as_percent_of_the_mean_size": 3.1, "mean_absolute_difference_in_changes_between_members_as_percent_of_their_mean_size": 2.6}, "r²SCAN-D4 against ωB97M-V": {"on_each_member's_sign": {"agree": 3, "disagree": 0}, "on_each_pair's_order": {"agree": 3, "disagree": 0}, "mean_difference": -0.25, "mean_absolute_difference_as_percent_of_the_mean_size": 7.8, "mean_absolute_difference_in_changes_between_members_as_percent_of_their_mean_size": 3.3}, "B2GP-PLYP-D3(BJ) against ωB97M-V": {"on_each_member's_sign": {"agree": 3, "disagree": 0}, "on_each_pair's_order": {"agree": 3, "disagree": 0}, "mean_difference": -0.0167, "mean_absolute_difference_as_percent_of_the_mean_size": 3.2, "mean_absolute_difference_in_changes_between_members_as_percent_of_their_mean_size": 8.2}}}, {"quantity": "the threshold at 0 K of dissociative ionisation, in eV", "methods_and_checks": ["A threshold is the least energy that an electron has to bring for the parts at rest, with no barrier or resonance calculated, and a negative one means that the step gives out energy. Single points in PySCF, in a triple-zeta basis with diffuse functions (quadruple zeta for CCSD(T)), on ωB97X-D3(BJ) structures, with a shared spin–orbit shift and, unless the value is vertical, zero-point energy. A member may never have been made. Each ion has the lowest form that any start reached. Other isomers weren't searched for, and may lie lower. The check that follows covers only the members that are marked as within it. On 16 measured thresholds of dissociative ionisation (of halomethanes, three hydrides and three carbonyls), ωB97M-V is off by a mean of 0.25 eV (2.1%), which passes the limit of 3% that was set beforehand, as do its trends."], "members": [{"member": "e⁻ + BH2(NiPr2) → BH(NiPr2)⁺ + H + 2 e⁻ (X = H)", "ωB97M-V": 10.24, "PBE0-D3(BJ)": 10.19, "r²SCAN-D4": 10.2, "B2GP-PLYP-D3(BJ)": 10.19, "CCSD(T)": 10.34}, {"member": "e⁻ + BMe2(NiPr2) → BMe(NiPr2)⁺ + CH3 + 2 e⁻ (X = Me)", "ωB97M-V": 9.37, "PBE0-D3(BJ)": 9.33, "r²SCAN-D4": 9.14, "B2GP-PLYP-D3(BJ)": 9.27}, {"member": "e⁻ + BCl2(NiPr2) → BCl(NiPr2)⁺ + Cl + 2 e⁻ (X = Cl)", "ωB97M-V": 10.91, "PBE0-D3(BJ)": 10.92, "r²SCAN-D4": 10.88, "B2GP-PLYP-D3(BJ)": 10.84}], "agreement": {"margin": 0.05, "all methods": {"on_each_member's_sign": {"agree": 3, "disagree": 0}, "on_each_pair's_order": {"agree": 3, "disagree": 0}}, "PBE0-D3(BJ) against ωB97M-V": {"on_each_member's_sign": {"agree": 3, "disagree": 0}, "on_each_pair's_order": {"agree": 3, "disagree": 0}, "mean_difference": -0.0267, "mean_absolute_difference_as_percent_of_the_mean_size": 0.3, "mean_absolute_difference_in_changes_between_members_as_percent_of_their_mean_size": 3.9}, "r²SCAN-D4 against ωB97M-V": {"on_each_member's_sign": {"agree": 3, "disagree": 0}, "on_each_pair's_order": {"agree": 3, "disagree": 0}, "mean_difference": -0.1, "mean_absolute_difference_as_percent_of_the_mean_size": 1.0, "mean_absolute_difference_in_changes_between_members_as_percent_of_their_mean_size": 13.0}, "B2GP-PLYP-D3(BJ) against ωB97M-V": {"on_each_member's_sign": {"agree": 3, "disagree": 0}, "on_each_pair's_order": {"agree": 3, "disagree": 0}, "mean_difference": -0.0733, "mean_absolute_difference_as_percent_of_the_mean_size": 0.7, "mean_absolute_difference_in_changes_between_members_as_percent_of_their_mean_size": 3.2}}}, {"quantity": "the threshold at 0 K of dissociative attachment, with the electron on what remains, in eV", "methods_and_checks": ["A threshold is the least energy that an electron has to bring for the parts at rest, with no barrier or resonance calculated, and a negative one means that the step gives out energy. Single points in PySCF, in a triple-zeta basis with diffuse functions (quadruple zeta for CCSD(T)), on ωB97X-D3(BJ) structures, with a shared spin–orbit shift and, unless the value is vertical, zero-point energy. A member may never have been made. Each ion has the lowest form that any start reached. Other isomers weren't searched for, and may lie lower. Thresholds of attachment aren't checked against measurements."], "members": [{"member": "e⁻ + BH2(NiPr2) → BH(NiPr2)⁻ + H (X = H)", "ωB97M-V": 4.52, "PBE0-D3(BJ)": 4.45, "r²SCAN-D4": 4.42, "B2GP-PLYP-D3(BJ)": 4.56, "CCSD(T)": 4.45}, {"member": "e⁻ + BMe2(NiPr2) → BMe(NiPr2)⁻ + CH3 (X = Me)", "ωB97M-V": 4.39, "PBE0-D3(BJ)": 4.32, "r²SCAN-D4": 4.11, "B2GP-PLYP-D3(BJ)": 4.33}, {"member": "e⁻ + BCl2(NiPr2) → BCl(NiPr2)⁻ + Cl (X = Cl)", "ωB97M-V": 4.56, "PBE0-D3(BJ)": 4.63, "r²SCAN-D4": 4.59, "B2GP-PLYP-D3(BJ)": 4.6}], "agreement": {"margin": 0.05, "all methods": {"on_each_member's_sign": {"agree": 3, "disagree": 0}, "on_each_pair's_order": {"agree": 2, "disagree": 0, "too_close_to_tell": 1}}, "PBE0-D3(BJ) against ωB97M-V": {"on_each_member's_sign": {"agree": 3, "disagree": 0}, "on_each_pair's_order": {"agree": 2, "disagree": 0, "too_close_to_tell": 1}, "mean_difference": -0.0233, "mean_absolute_difference_as_percent_of_the_mean_size": 1.6, "mean_absolute_difference_in_changes_between_members_as_percent_of_their_mean_size": 82.4}, "r²SCAN-D4 against ωB97M-V": {"on_each_member's_sign": {"agree": 3, "disagree": 0}, "on_each_pair's_order": {"agree": 2, "disagree": 0, "too_close_to_tell": 1}, "mean_difference": -0.117, "mean_absolute_difference_as_percent_of_the_mean_size": 3.0, "mean_absolute_difference_in_changes_between_members_as_percent_of_their_mean_size": 182.4}, "B2GP-PLYP-D3(BJ) against ωB97M-V": {"on_each_member's_sign": {"agree": 3, "disagree": 0}, "on_each_pair's_order": {"agree": 2, "disagree": 0, "too_close_to_tell": 1}, "mean_difference": 0.00667, "mean_absolute_difference_as_percent_of_the_mean_size": 1.0, "mean_absolute_difference_in_changes_between_members_as_percent_of_their_mean_size": 58.8}}}]}